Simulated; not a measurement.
{"material": "amorphous Zr₆₄Pb₃₆ oxide", "family": "optical oxide films and glasses", "design": {"base": "Zr", "second": "Pb", "second_percent": 36, "third": null, "third_percent": 0, "fourth": null, "fourth_percent": 0}, "nominal_atomic_percent": {"O": 62.12, "Pb": 13.64, "Zr": 24.24}, "method": "One cell of this glass, which learned potentials quenched from the melt and DFT then relaxed. One cell's values scatter about the glass's. Springs kept the hot anions from pairing. So fast a quench leaves more disorder than a real glass has, and the composition may really crystallise or unmix. VASP then calculated the cells in r²SCAN+rVV10 at one k-point, without spin. A cell counts as relaxed if no force is over 0.15 eV/Å. A learned potential proposes how the ions follow a strain or a field, and directions in which it slides are pinned. That can leave one cell's modulus a fifth too high. The moduli are Voigt's averages, an upper bound. Neighbours are counted within 1.32 times the cation's usual distance to its three nearest anions, and their means are over the cations. The mean bond length averages each kind of bond's median. The formation energy is from the elements' crystals and molecules, whose runs had their own cutoff and k-meshes, with no correction. The electrons' responses are plain r²SCAN's. The spectrum is of independent electrons on a finer mesh, with the empty bands raised by HSE06's shift. Tauc's line is fitted where α is 30,000 to 200,000 per cm, and no gap is given where it ends well below the cells' lowest transitions. The index is at 633 nm, from ε∞ in a finite field, with that spectrum's dispersion.", "check_against_measurements": {"summary": "Against measurements on dense films and bulk glasses of oxides and oxynitrides, this method's mean error, and its root-mean-square error in a change, were: density 1% low and 5% (45 cases); Young's modulus 18% low and 21% (29 cases); index 1% high and 3% (34 cases); dielectric constant κ 3% low and 37% (76 cases); Tauc gap 13% low and 23% (31 cases, and 1 with no value). Over amorphous materials of all sorts, they were 1% high and 2% for 50 bond lengths, and 1% high and 13% for 53 coordination numbers. No formation energy or thermal conductivity was compared.", "properties": {"density": {"bar": "met", "least_change_taken_as_resolved": "12%"}, "Young's modulus": {"bar": "missed, with an error in a change of 21% (23% among films), against a bar of 11% and 64% for predicting no change", "least_change_taken_as_resolved": "26%"}, "refractive index": {"bar": "missed, with an error in a change of 4.1% among films, against a bar of 3.5% and 19% for predicting no change", "least_change_taken_as_resolved": "7%"}, "dielectric constant κ": {"bar": "missed, with an error in a change of 37% (45% among films), against a bar of 15% and 90% for predicting no change", "least_change_taken_as_resolved": "57%"}, "Tauc gap": {"bar": "missed, with an error in a change of 23%, against a bar of 9% and 39% for predicting no change", "least_change_taken_as_resolved": "26%"}, "mean bond length": {"bar": "missed, with an error in a change of 2.7% among films, against a bar of 2% and 22% for predicting no change", "least_change_taken_as_resolved": "4%"}, "mean coordination number": {"bar": "missed, with an error in a change of 13% (15% among films), against a bar of 10% and 69% for predicting no change", "least_change_taken_as_resolved": "17%"}}}, "caution": "Some of these results are doubtful; see the notes after them.", "atoms_in_the_cell": {"O": 62, "Pb": 14, "Zr": 24}, "density_g_per_cm3": 6.859, "youngs_modulus_gpa": 65.72, "mean_coordination": 5.789, "mean_bond_length_angstrom": 2.226, "formation_energy_ev_per_atom": -2.953, "static_dielectric_constant": 24.964, "refractive_index": 2.327, "bulk_modulus_gpa": 67.12, "shear_modulus_gpa": 24.581, "electronic_dielectric_constant": 5.116, "hse06_gap_between_levels_at_gamma_ev": 3.514, "failures": [], "structure_from_the_learned_potential": {"cubic_cell_side_angstrom": 11.542, "positions_angstrom": {"O": [[10.681, 7.019, 2.127], [11.181, 6.246, 11.141], [4.909, 0.558, 2.978], [6.873, 6.962, 1.334], [0.679, 2.335, 10.83], [1.813, 4.539, 0.296], [5.199, 0.561, 0.187], [3.953, 10.043, 10.905], [10.28, 3.831, 9.022], [1.048, 4.916, 9.309], [3.981, 5.251, 9.258], [3.036, 10.092, 4.186], [8.428, 5.049, 1.96], [2.408, 7.447, 4.86], [6.055, 9.671, 0.757], [10.004, 1.064, 1.338], [7.536, 10.877, 3.09], [7.062, 10.859, 8.375], [10.428, 3.1, 6.283], [7.237, 1.35, 5.38], [7.501, 2.019, 1.453], [2.036, 7.267, 7.808], [7.239, 4.427, 4.265], [8.845, 5.108, 6.422], [0.783, 1.803, 4.684], [0.368, 9.318, 6.018], [9.25, 2.006, 3.782], [5.014, 7.532, 6.451], [5.161, 3.553, 2.424], [5.803, 8.824, 9.278], [10.695, 6.897, 4.987], [1.625, 4.402, 3.364], [2.899, 2.269, 8.933], [11.421, 8.702, 10.228], [7.76, 2.741, 7.375], [1.612, 11.156, 10.025], [10.067, 4.294, 3.907], [4.533, 1.038, 5.696], [10.885, 6.951, 7.957], [0.215, 9.641, 1.03], [0.754, 5.01, 6.264], [7.878, 11.264, 10.984], [7.813, 7.866, 7.182], [2.965, 9.024, 1.633], [11.1, 3.686, 1.425], [9.316, 1.245, 8.806], [7.405, 10.351, 5.95], [5.041, 6.592, 3.542], [8.774, 7.467, 10.836], [4.914, 9.98, 5.917], [8.921, 9.413, 1.377], [9.895, 0.23, 6.288], [5.478, 9.409, 3.358], [2.618, 0.042, 0.893], [3.706, 2.644, 11.419], [2.33, 7.729, 10.715], [6.568, 2.489, 10.201], [8.094, 7.643, 3.815], [7.744, 5.104, 9.422], [4.715, 0.288, 9.068], [9.102, 3.812, 11.312], [6.21, 4.673, 0.42]], "Pb": [[2.867, 11.023, 6.177], [10.95, 0.412, 10.741], [1.259, 9.198, 3.276], [9.261, 8.935, 5.467], [9.337, 8.601, 8.955], [1.679, 6.048, 1.923], [4.937, 2.139, 7.81], [11.307, 1.463, 7.56], [3.494, 5.753, 7.08], [3.855, 2.328, 3.888], [6.923, 5.726, 7.335], [4.666, 7.681, 10.931], [10.682, 0.347, 4.128], [1.573, 2.477, 1.471]], "Zr": [[8.436, 3.212, 5.311], [7.155, 8.747, 2.262], [11.228, 4.207, 10.931], [9.302, 3.091, 2.007], [9.516, 6.232, 3.508], [6.055, 10.719, 10.276], [1.866, 9.638, 11.383], [0.345, 3.743, 4.699], [7.905, 5.634, 11.429], [0.882, 6.994, 9.538], [10.578, 4.955, 7.399], [2.766, 3.956, 10.045], [3.283, 0.726, 10.477], [6.234, 5.258, 2.638], [8.101, 0.549, 7.12], [8.259, 0.072, 1.325], [0.792, 7.484, 6.14], [10.378, 8.194, 0.505], [4.33, 10.599, 1.622], [5.722, 2.622, 0.538], [6.051, 11.319, 4.573], [4.303, 8.203, 4.626], [8.281, 3.033, 9.38], [6.218, 9.155, 7.304]]}}, "structure_relaxed_by_dft": {"cubic_cell_side_angstrom": 11.377, "positions_angstrom": {"O": [[10.651, 6.991, 2.044], [10.628, 6.014, 10.886], [4.743, 0.711, 2.952], [6.937, 6.913, 1.16], [0.899, 2.212, 10.742], [1.78, 4.587, 0.267], [5.104, 0.603, 0.184], [3.839, 9.974, 10.77], [10.288, 3.446, 8.921], [0.983, 4.807, 9.146], [3.982, 5.297, 9.18], [2.859, 9.992, 4.131], [8.45, 5.029, 1.87], [2.33, 7.265, 4.777], [5.951, 9.611, 0.796], [9.808, 0.972, 1.416], [7.405, 10.66, 3.159], [6.971, 10.562, 8.302], [10.315, 3.007, 6.231], [7.071, 1.351, 5.322], [7.337, 2.024, 1.509], [2.028, 7.163, 7.754], [7.118, 4.286, 4.086], [8.759, 5.042, 6.287], [0.916, 1.737, 4.686], [0.446, 9.285, 5.996], [9.166, 1.931, 3.794], [4.902, 7.33, 6.286], [4.955, 3.731, 2.195], [5.57, 8.593, 9.171], [10.575, 6.906, 4.875], [1.743, 4.374, 3.458], [2.819, 2.296, 8.703], [11.307, 8.563, 10.113], [7.712, 2.677, 7.303], [1.561, 10.932, 9.754], [9.959, 4.228, 3.868], [4.411, 1.007, 5.681], [10.722, 6.854, 7.836], [0.131, 9.7, 0.957], [0.71, 4.956, 6.24], [7.748, 11.118, 10.836], [7.689, 7.751, 7.103], [2.828, 8.933, 1.633], [11.045, 3.487, 1.491], [9.135, 1.044, 8.718], [7.184, 10.169, 5.868], [5.057, 6.719, 3.258], [8.593, 7.603, 10.539], [4.693, 9.79, 5.874], [8.737, 9.284, 1.441], [9.728, 0.145, 6.187], [5.263, 9.42, 3.301], [2.468, 0.123, 0.855], [3.639, 2.663, 11.222], [2.299, 7.51, 10.61], [6.39, 2.483, 9.945], [7.928, 7.434, 3.746], [8.009, 5.0, 9.2], [4.629, 0.283, 8.89], [9.047, 3.557, 11.186], [6.352, 4.645, 0.287]], "Pb": [[2.591, 10.942, 6.12], [10.805, 0.294, 10.74], [1.083, 9.085, 3.197], [9.049, 8.895, 5.272], [9.231, 8.67, 8.687], [1.938, 6.01, 2.014], [4.901, 2.159, 7.664], [11.19, 1.364, 7.579], [3.443, 5.637, 6.906], [3.937, 2.607, 3.98], [6.871, 5.603, 7.28], [4.617, 7.193, 10.687], [10.621, 0.31, 4.06], [1.787, 2.394, 1.52]], "Zr": [[8.312, 3.153, 5.253], [6.924, 8.602, 2.289], [11.119, 4.014, 10.847], [9.195, 3.011, 2.021], [9.465, 6.161, 3.419], [5.914, 10.517, 10.151], [1.846, 9.454, 11.164], [0.38, 3.663, 4.689], [8.101, 5.633, 11.173], [0.823, 6.845, 9.408], [10.414, 4.792, 7.422], [2.732, 3.935, 9.878], [3.148, 0.737, 10.252], [6.25, 5.27, 2.454], [7.968, 0.478, 7.023], [8.021, 0.05, 1.374], [0.745, 7.414, 6.111], [10.154, 8.176, 0.493], [4.192, 10.534, 1.616], [5.649, 2.646, 0.48], [5.812, 11.194, 4.559], [4.139, 8.149, 4.522], [8.23, 2.829, 9.316], [6.026, 8.964, 7.217]]}}, "notes_on_the_results": {"known_limit": "In the comparison with measurements, five of nine films with much La or Zr had a calculated κ of 1.6 to 1.8 times the measured one, though two of LaLuO₃ had a third too little. So a rise in κ that comes from adding either may not be real. "}, "run_times": ["melt and quench on the learned potential PET-MAD-S 1.6 (with VASP's single points, to correct its pressure), 6 runs (98 to 100 atoms): 6,978 to 7,746 s each on 4 vCPUs (AMD EPYC).", "r²SCAN+rVV10 relaxation in VASP, 6 runs (98 to 100 atoms): 680 to 1,898 s each on 16 vCPUs (AMD EPYC, Intel Xeon).", "r²SCAN response to a field in VASP, 4 runs (98 to 100 atoms): 2,257 to 3,272 s each on 16 vCPUs (AMD EPYC).", "r²SCAN response to a field in VASP (again, by damped steps, as the Born charges had missed their sum rule), 4 runs (98 to 100 atoms): 2,441 to 2,790 s each on 16 vCPUs (Intel Xeon).", "r²SCAN+rVV10 force constants in VASP, 4 runs (98 to 100 atoms): 749 to 1,149 s each on 16 vCPUs (AMD EPYC).", "r²SCAN+rVV10 elastic constants in VASP, 6 runs (98 to 100 atoms): 1,317 to 1,886 s each on 16 vCPUs (AMD EPYC, Intel Xeon).", "HSE06 levels in VASP, 4 runs (98 to 100 atoms): 342 to 454 s each on 16 vCPUs (AMD EPYC, Intel Xeon).", "r²SCAN optical spectrum in VASP, 4 runs (98 to 100 atoms): 1,211 to 2,054 s each on 16 vCPUs (AMD EPYC, Intel Xeon)."]}